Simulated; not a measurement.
{"formula": "Mg2CdSeS2", "space_group": "Cmc2_1", "property": "point defect", "of": {"defect": "N on Se's site"}, "method": {"name": "HSE06 supercell at one k-point, with the atoms held where r²SCAN+rVV10 left them after a search in PBEsol, and corrected for its size", "program": "VASP 6.6.1, with our DFT code for the band gap and the permittivities, and pydefect 0.10.1 for the correction", "known_error": "Only two deep acceptors' levels were checked, which were 0.06 and 0.13 eV deeper than measured."}, "notes": ["Charges from +3 to −1 were calculated, in a supercell of 48 atoms whose images lie 9.7 Å apart. There, at one mean-value k-point, away from Γ, VASP relaxed 15 defect structures with PBEsol, and then, with r²SCAN+rVV10, the best at each charge that the defect held. A relaxation stops, often at its first step in the second functional, once it is predicted to gain under 4 meV more in the first or 8 meV in the second, and that gain is counted. One that runs out of steps may have up to 50 meV left. The size correction (after Kumagai and Oba) uses a static permittivity of 7.0 to 7.7 by axis.", "Only the nearest neighbours are listed, so longer bonds may be left out.", "The remaining notes are on the crystal's structure and ground state.", "The gap in r²SCAN+rVV10 is typically 20 to 30% too narrow, by our tests."], "caution": "Some of these results are doubtful; see the notes after them.", "structure": {"cell": {"a": 12.379, "b": 7.112, "c": 6.644}, "sites": [["Mg", "8b", 0.1739, 0.1601, 0], ["Cd", "4a", 0, 0.3201, 0.4829], ["Se", "4a", 0, 0.3205, 0.8823], ["S", "8b", 0.1735, 0.1604, 0.3684]], "relaxed_in": "r²SCAN+rVV10", "starting_structure": "a calculated one from the Alexandria database"}, "values": {"host_band_gap_eV": 3.44, "stable_charges": null, "transition_levels": [{"charges": "+2/0", "above_valence_band_eV": null, "below_conduction_band_eV": null}, {"charges": "0/-1", "above_valence_band_eV": 1.0, "below_conduction_band_eV": 2.44}]}, "ground_state": {"method": "r²SCAN+rVV10", "program": "our DFT code", "energy_above_hull_meV_per_atom": 59, "magnetic_order": "none"}, "notes_on_the_results": {"notes": ["VASP then ran HSE06 on three of the defect's structures and on the perfect cell, with the atoms held. Those are the states that were stable in r²SCAN or might become so, and the hybrid hasn't tested any other charge. The valence-band top is the perfect cell's highest level, moved by r²SCAN's step from its k-point to the true top, and the gap of 3.4 eV is HSE06's by our DFT code.", "As the Fermi level rises through the gap, the defect's charge seems to go from +2 to 0, then −1. (+2/0) isn't settled: at a charge of +1, a further electron may well be held like the one before it, but this method can't show by how much. Whatever that state's energy, the charges +2 and 0 cross 0.08 eV above the valence-band top and 3.36 eV below the conduction-band bottom. The charge of 0 may not be stable at all, since the state at a charge of +1 may lie lower. (0/−1) lies 1.00 eV above the valence-band top and 2.44 eV below the conduction-band bottom.", "Counting from the valence-band top, the study from r²SCAN+rVV10's energies, in the same gap, has (0/−1) at 0.99 eV.", "At a charge of −1, it has 2 Mg at 2.02 Å and 2 Cd at 2.20 Å, where Se had 2 Mg at 2.56 Å and 2 Cd at 2.65 Å. At a charge of 0, with one unpaired electron and 77% of the atoms' spin on one N, it has 2 Mg at 2.11 Å and 2 Cd at 2.34 to 2.37 Å, where Se had 2 Mg at 2.56 Å and 2 Cd at 2.65 Å. At a charge of +2, with one unpaired electron and 72% of the atoms' spin on one N, it has 2 Mg at 2.04 Å and 2 Cd at 2.25 to 2.29 Å, where Se had 2 Mg at 2.56 Å and 2 Cd at 2.65 Å, and 2 S atoms have moved 1.1 to 1.3 Å towards the defect's site, and two S have formed a bond of 2.15 Å.", "HSE06 often makes so wide a gap too narrow, by a few tenths of an eV or, in the widest, by over 2 eV, so levels may lie further from one edge or both than is given, and one just inside the true gap may be missed."]}, "run_times": {"this_property": ["Our DFT code, r²SCAN single point, 2 runs (12 atoms): 8 s (36 k-points) and 43 s (128 k-points) on 4 vCPUs.", "Our DFT code, r²SCAN single point with band energies, 3 runs (12 atoms): from 18 s (36 k-points, bands at 4 k-points) to 36 s (36 k-points, bands at 63 k-points) on 4 vCPUs (Intel Xeon), summing to 77 s.", "Our DFT code, HSE06 single point with band energies (12 atoms, 36 k-points, bands at 1 k-point): 70 s on 16 vCPUs (Intel Xeon).", "Our DFT code, r²SCAN DFPT Γ-point phonons, permittivity and Born charges with their ground state (12 atoms, 72 k-points, further k-points of its own for the field's response): 35 s on 16 vCPUs (AMD EPYC).", "pydefect, finite-size charge corrections, 18 runs: 2 to 3 s each on 4 vCPUs, summing to 40 s.", "Its runs, timed or not, include those on the perfect crystal, and the semilocal search for the defect's structures."]}}